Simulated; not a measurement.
{"formula": "Ni6Al2B", "space_group": "Fm-3m", "property": "electric field gradients and quadrupole couplings", "method": {"name": "r²SCAN", "program": "our DFT code", "known_error": "In our tests on 74 crystals, 83 quadrupole couplings of various elements lay typically 10% from the measured ones, and within 25% four times in five, though small ones can be far off."}, "notes": ["The gradients are for atoms at rest. Vzz is the tensor's principal value of largest size. A coupling is the size of eQVzz/h, for the isotope's tabulated quadrupole moment Q (Stone, IAEA, INDC(NDS)-0833, 2021).", "The gradient at Ni is less sure than the known error says. In our repeats of gradients over 0.3 × 10²¹ V/m² that passed our other checks, our DFT code's and VASP's sizes differed by over a quarter at 17 of 48 sites of Ni and 12 of 44 of Ir, against 4% of all others."], "structure": {"cell": {"a": 7.259}, "sites": [["Ni", "24e", 0.26, 0, 0], ["Al", "8c", 0.25, 0.25, 0.25], ["B", "4a", 0, 0, 0]], "relaxed_in": "r²SCAN", "starting_structure": "a calculated one from the Alexandria database"}, "values": {"sites": {"Ni": {"Vzz_1e21_V_per_m2": -0.5, "asymmetry": 0.0, "Vzz_axis": "along ⟨100⟩ (towards a neighbouring B)", "isotope": "61Ni", "quadrupole_coupling_size_MHz": 1.95, "highest_NQR_line_MHz": 0.976}, "Al": {"Vzz_1e21_V_per_m2": 0.0}, "B": {"Vzz_1e21_V_per_m2": 0.0}}}, "ground_state": {"method": "r²SCAN", "program": "our DFT code", "energy_above_hull_meV_per_atom": 13, "magnetic_order": "none"}, "notes_on_the_results": {"notes": ["Among the atoms of Ni, Vzz lies along 3 different directions.", "By Löwdin's projections, Ni's d orbitals hold 8.87 electrons, and dxy + dx²−y² − (dxz + dyz)/2 − dz² is +0.16, with z along the axis of Vzz. These counts move charge from anions to cations, so they compare only between sites with like neighbours, and to about 0.03 electron. A positive imbalance makes Vzz more positive, but uneven p orbitals, which aren't counted, often outweigh it."]}, "run_times": {"this_property": ["Our DFT code, r²SCAN single point with electric field gradients, 2 runs (9 atoms): 12 s (2,000 k-points) and 22 s (16×16×16 k-mesh) on 4 vCPUs (AMD EPYC).", "Our DFT code, r²SCAN single point (9 atoms, 1,024 k-points): 9 s on 4 vCPUs (AMD EPYC).", "Together these used 2.9 vCPU-minutes."]}}